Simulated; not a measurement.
{"formula": "BaPuF6", "space_group": "R-3m", "property": "electric field gradients and quadrupole couplings", "method": {"name": "r²SCAN+U (U = 1 eV on Pu)", "program": "dft", "known_error": "In our tests on 74 crystals, none a known magnet or with a U, 83 quadrupole couplings lay typically 10% from the measured ones, but small ones can be far off, and in four salts with nearly degenerate d orbitals Fe's Mössbauer splittings were mostly 1.6 to 3 times too large."}, "notes": ["The gradients are for atoms at rest. Vzz is the tensor's principal value of largest size. A coupling is the size of eQVzz/h, for the isotope's tabulated quadrupole moment Q (Stone, IAEA, INDC(NDS)-0833, 2021).", "Spin–orbit coupling is left out, which can move the gradients at and beside Pu. In our tests it moved some heavy elements' by next to nothing, and Bi's in Bi₂Se₃ by over half.", "The gradients are those of the magnetic state, whose order, uneven filling of the orbitals or slight distortion can give a site a gradient or an asymmetry that the structure's symmetry forbids. Where it makes a site's atoms differ, the largest is given. An NQR line leaves out the hyperfine field of that order, which would split it.", "The remaining notes are on the crystal's structure and ground state.", "r²SCAN+U can choose the wrong magnetic order, or give one to a crystal that really has none."], "caution": "The crystal's structure or ground state is in some doubt; see the notes after the results.", "structure": {"cell": {"a": 6.591, "c": 17.151}, "sites": [["Ba", "3a", 0, 0, 0], ["Pu", "3b", 0, 0, 0.5], ["F", "18h", 0.1509, 0.8491, 0.5765]], "relaxed_in": "r²SCAN+U (U = 1 eV on Pu)", "starting_structure": "a calculated one from the Alexandria database"}, "values": {"sites": {"Ba": {"Vzz_1e21_V_per_m2": -2.16, "asymmetry": 0.0, "Vzz_axis": "along c", "isotope": "137Ba", "quadrupole_coupling_size_MHz": 12.3, "highest_NQR_line_MHz": 6.16}, "Pu": {"Vzz_1e21_V_per_m2": null}, "F": {"Vzz_1e21_V_per_m2": 4.25, "asymmetry": 0.07}}}, "ground_state": {"method": "r²SCAN+U", "program": "dft", "energy_above_hull_meV_per_atom": 108, "magnetic_order": "ferromagnetic", "kind_of_order_is_decided_in_this_method": false}, "notes_on_the_results": {"notes": ["In 10²¹ V/m², Vzz comes out as −39.9 (asymmetry 0.00) at Pu. That isn't given as a value, since the f shell may be partly filled, and this calculation can't be relied on for which of its orbitals are filled.", "The remaining notes are on the crystal's structure and ground state.", "The crystal's relaxation began in space group Fm-3m with 8 atoms in the primitive cell, and didn't keep that symmetry.", "The crystal lies 108 meV per atom above another structure of this formula, one from our own calculations in space group Cmme.", "The ground state's moments on plutonium are the spins alone, without the orbital moments that spin–orbit coupling brings. The real moments on plutonium, and their order, may be quite different, or they may vanish.", "The magnetic order is undecided, since the lowest states are too close to rank with confidence.", "The electrons with a U may settle in several states, and this is the lowest that a search found in this cell. An order of f orbitals can distort a crystal far more here than it really does."]}, "run_times": {"this_property": ["r²SCAN+U single point with electric field gradients (8 atoms, 256 k-points, spin-polarised): 57 s on 4 vCPUs (Intel Xeon)."]}}